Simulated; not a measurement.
{"formula": "Ba2SnSb2", "space_group": "Cmc2_1", "property": "Pockels effect", "method": {"name": "r²SCAN perturbation theory for χ⁽²⁾, the Raman tensors and the Born charges, and r²SCAN+rVV10 finite displacements for the vibrations at Γ, in a clamped cell at 0 K and at low optical frequency", "program": "The DFT code, with our own scripts for combining those by Veithen, Gonze and Ghosez's formula", "known_error": "The error of these figures isn't known, since our tests against measurement counted no such run."}, "notes": ["A direction in square brackets is a lattice vector's.", "The values leave out spin–orbit coupling."], "caution": "The crystal's structure or ground state is in some doubt; see the notes after the results.", "structure": {"cell": {"a": 4.597, "b": 22.332, "c": 7.39}, "sites": [["Ba", "4a", 0, 0.033, 0], ["Ba", "4a", 0, 0.1961, 0.3163], ["Sn", "4a", 0, 0.3924, 0.2031], ["Sb", "4a", 0, 0.1843, 0.7979], ["Sb", "4a", 0, 0.4197, 0.8265]], "relaxed_in": "r²SCAN+rVV10", "starting_structure": "a calculated one from the Alexandria database"}, "values": {"largest_r_pm_per_V": null, "largest_n3r_pm_per_V": null, "largest_n3r_over_the_permittivity_along_the_field_pm_per_V": null}, "ground_state": {"method": "r²SCAN+rVV10", "program": "dft", "energy_above_hull_meV_per_atom": 3, "magnetic_order": "none"}, "notes_on_the_results": {"notes": ["This run failed a check, so its figures are only in these notes, as calculated, and aren't given as values. In r²SCAN+rVV10 the gap is only 0.24 eV, under our limit of 0.3 eV, below which a response of third order may be far off. In r²SCAN+rVV10 the least direct gap is only 0.70 eV, just under our limit of 0.7 eV, below which a response of third order depends strongly on the gap, and may not be converged.", "The electrons' response keeps r²SCAN's own gap, which is about 0.5 eV on its k-mesh, though a mesh can miss the band edges. The cell is clamped, as above its acoustic resonances, so the part that a piezoelectric strain adds is left out.", "r in pm/V, with its electrons' and its ions' parts in brackets, and x, y and z along a, b and c: r₃₃ = −6.08 (−4.48, −1.60), r₅₁ = −3.53 (−2.27, −1.26), r₁₃ = −2.55 (−1.73, −0.82), r₄₂ = +1.36 (+1.18, +0.18), r₂₃ = +0.03 (+1.08, −1.06), and symmetry gives the rest.", "The largest coefficient for any polarisation of the light and direction of the field is 6.11 pm/V, for light polarised at θ = 18° from z and φ = 0° from x, and a field at θ = 19° from z and φ = 0° from x. The clamped permittivity along that field is 18.3.", "Of that coefficient, taken as positive, the electrons give +4.42 pm/V and the ions +1.69. The ions' largest parts come from the vibrations at 88 cm⁻¹ (−1.53 pm/V, with its kinetic energy 57% on Sb and 42% on Ba), 38 cm⁻¹ (+1.21 pm/V, with 49% on Sb, 36% on Ba and 15% on Sn) and 98 cm⁻¹ (+1.08 pm/V, with 46% on Ba, 30% on Sn and 24% on Sb).", "The electrons' refractive index n at low frequency is 3.878 for light polarised along a, 3.535 along b and 3.385 along c. A field E changes the refractive index n by −n³rE/2.", "The product n³r reaches 262 pm/V, for light polarised at θ = 42° from z and φ = 0° from x, and a field at θ = 38° from z and φ = 0° from x. There n is 3.578 and r is 5.72 pm/V, of which the electrons give +3.96 pm/V and the ions +1.76. The ions' largest parts come from the vibrations at 105 cm⁻¹ (+1.07 pm/V, with its kinetic energy 62% on Sb and 37% on Ba) and 38 cm⁻¹ (+0.91 pm/V, with 49% on Sb, 36% on Ba and 15% on Sn).", "The ratio of n³r to the clamped permittivity along the field reaches 13.8 pm/V, for light polarised along [101] and a field at θ = 21° from z and φ = 0° from x. There n is 3.503, the clamped permittivity is 18.4, and r is 5.89 pm/V, of which the electrons give +4.19 pm/V and the ions +1.70. The ions' largest parts come from the vibrations at 88 cm⁻¹ (−1.22 pm/V, with its kinetic energy 57% on Sb and 42% on Ba) and 38 cm⁻¹ (+1.13 pm/V, with 49% on Sb, 36% on Ba and 15% on Sn).", "The remaining notes are on the crystal's structure and ground state.", "In r²SCAN+rVV10, a gap as narrow as this crystal's is often half the real one, or less."]}, "run_times": {"this_property": ["r²SCAN DFPT Raman tensors and χ⁽²⁾ with their ground state (10 atoms, 75 k-points, 1,152-point k-mesh for the density and further k-points of its own for the field's response): 82 min on 16 vCPUs (Intel Xeon).", "r²SCAN+rVV10 finite-difference Γ-point phonons with their ground state (10 atoms, 135 k-points): 3.1 min on 16 vCPUs (AMD EPYC).", "r²SCAN DFPT permittivity and Born charges with their ground state (10 atoms, 135 k-points, 600-point k-mesh for the density and further k-points of its own for the field's response): 6.0 min on 16 vCPUs (Intel Xeon).", "Together these used 24 vCPU-hours."]}}